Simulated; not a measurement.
{"series": "Guests making the same hops into vacancies of amorphous WSi₂, in which only the guest changes", "guest": "Ge", "host": "amorphous WSi₂", "what": "One Ge atom on a site of W, hopping into a vacancy of that site's element beside it. A real glass needn't diffuse by vacancies, which can close up, above all when it's warm.", "method": "Plane-wave PAW DFT in our DFT code, in neutral cells at the host's own lattice, with a Gaussian smearing of 0.1 eV and no vibrational terms. r²SCAN relaxed the atoms to about 0.025 eV/Å, and ran climbing-image elastic bands to 0.06, at the one k-point (¼, ¼, ¼) and without the program's default test that a top has only one unstable direction. Its energies are single points with a search for lower electronic states, on a shifted 2×2×2 mesh, with a smooth cutoff centred on 510 eV, and are extrapolated to no smearing. PBEsol and RPBE have the same structures, scaled to the host's volume in that functional, with no relaxation or search of their own, so a very low barrier can come out negative. They start from r²SCAN's state, or for a foreign guest from V to Ni afresh, with a moment on it.", "search": "The learned potential PET-MAD-S 1.6 tried 24 random vacancies, each with up to three of its nearest like atoms. 23 stayed open at both ends of a hop with a barrier, and each took its easiest such hop. r²SCAN ran 12 of them for the host's own atom, and these are among those that it confirmed. So they aren't a fair sample of all its sites, and probably favour that atom over a guest. A guest starts from that atom's band. The potential also relaxed three bowed paths for it, and r²SCAN ran the lowest that went another way, if that was about as low. Other neighbours' hops, and the vacancy's way back round the guest, weren't tried.", "definitions": "The substitution energy is that of exchanging a host atom for the guest, with both elements as reservoirs. It and the binding count from any lower state to which the host relaxed once its atom was put back (host_settled_by_eV). A vacancy's formation energy is against its own element too. The binding is positive where the guest makes the vacancy cheaper to form. The barrier is the path's top over its start. The activation over the host's own atom is the guest's barrier, less that atom's on the same hop and less the binding. An element's reference is its crystal, relaxed in each functional: diamond-type Ge; body-centred cubic W. A rate is (kT/h) exp(−barrier/kT), with that prefactor assumed, for a guest that is already at the start. It ignores the hop back, and so is no rate of diffusion. Neighbours lie within 0.45 Å of the sum of the two covalent radii. Charges and volumes are Bader's, and are null where the program warned of unstable basins at or beside the guest, and for Be, whose charges proved erratic. Moments are Hirshfeld's, and in a host that is otherwise no magnet a small one on the cell alone may be an artefact. atoms_near lists those within 3.6 Å of the guest, by their x, y and z from it in Å. band is at the one k-point, and gives each image's distance of the guest from its start in Å, and its energy in eV. Of the other bands, an unfinished one was usually stopped as too high, so its top is no saddle, and one to no well ends under 0.05 eV below its top. band's_warnings are the program's own codes. estimated_change_at_a_relaxed_volume_eV comes from the pressures and the bulk modulus, and isn't included in any value.", "lab_check": "This sort of host hasn't been checked. In metallic glasses, changes between guests in the main method's mean activation over the host's own atom missed those in measured activation energies of diffusion by 105% of their size.", "known_errors": "Sites differ, and one guest's barriers in one host scatter by a median 60% of their mean. A missed path leaves a barrier too high. Twice as many bowed paths from another seed moved 48 barriers by a mean of 0.000 eV (0.0% of their mean size). Going from the one k-point to the mesh moved 1309 barriers of voids and vacancies by a mean of 0.05 eV (5% of their mean size), and a 3×3×3 mesh then moved 16 voids' barriers by a mean of 0.02 eV (1% of their mean size). VASP's r²SCAN, on the same structures, differed from 23 barriers by a mean of 0.005 eV (0.5% of their mean size). The test of a top's order left 13 voids' barriers unchanged, 12 of them in metallic glasses. Three more, in trial cells of nitrides, gave no comparison, as the repeat found a lower start. No larger cell was tried.", "the_host": {"cells": "3 periodic cells with no surface, chosen from four or five for a low energy and no strong Bragg peak, though so small a cell can be partly ordered or demixed. Learned potentials quenched them from the melt (NEP89, under 1 GPa, at about 2 and 10 K/ps). The learned PET-MAD-S 1.6 annealed each briefly and kept whichever of 580 or more local disturbances, swaps of unlike atoms among them, lowered it, and r²SCAN relaxed it to about zero stress. Such a glass can still settle further, and a deposited film can be more porous, less pure or crystalline.", "atoms_in_a_cell": {"Si": 72, "W": 36}, "in_r²SCAN_without_spin": {"density_g_cm3": 9.02, "one_cell's_rough_bulk_modulus_GPa": 180, "states_at_the_Fermi_level_per_eV_and_atom": 0.32, "mean_Bader_charges_e": {"Si": -0.1, "W": 0.2}}}, "over_the_hops": {"on_W_sites": {"substitution_energy_eV": {"count": 4, "mean": {"r²SCAN": 1.95, "PBEsol": 1.69, "RPBE": 1.75}, "r²SCAN's_range": [2.6], "r²SCAN's_standard_error": 0.29, "methods'_agreement_beyond_0.05_eV": {"on_each_member's_sign": {"agree": 4, "disagree": 0}, "on_each_pair's_order": {"agree": 6, "disagree": 0}}}, "binding_to_the_vacancy_eV": {"count": 2, "mean": {"r²SCAN": 0.47, "PBEsol": 0.28, "RPBE": 0.35}, "r²SCAN's_range": [0.42, 0.53], "r²SCAN's_standard_error": 0.05, "methods'_agreement_beyond_0.05_eV": {"on_each_member's_sign": {"agree": 1, "disagree": 0, "too_close_to_tell": 1}, "on_each_pair's_order": {"agree": 1, "disagree": 0}}}, "barrier_eV": {"count": 4, "mean": {"r²SCAN": 0.76, "PBEsol": 0.57, "RPBE": 0.62}, "r²SCAN's_range": [0.66, 0.87], "r²SCAN's_standard_error": 0.05, "methods'_agreement_beyond_0.05_eV": {"on_each_member's_sign": {"agree": 4, "disagree": 0}, "on_each_pair's_order": {"agree": 2, "disagree": 1, "too_close_to_tell": 3}}}, "activation_over_the_host's_own_atom_eV": {"count": 2, "mean": {"r²SCAN": -1.59, "PBEsol": -1.66, "RPBE": -1.6}, "r²SCAN's_range": [-1.9, -1.27], "r²SCAN's_standard_error": 0.32, "methods'_agreement_beyond_0.05_eV": {"on_each_member's_sign": {"agree": 2, "disagree": 0}, "on_each_pair's_order": {"agree": 1, "disagree": 0}}}}}, "hops": [{"hop": 1, "cell": 1, "between_sites_of": "W", "no_binding": "Beside the vacancy the guest led to an arrangement that is lower for the host's own atom too, and that gain would count as binding.", "barrier_eV": {"r²SCAN": 0.66, "PBEsol": 0.46, "RPBE": 0.63}, "end_over_start_eV": {"r²SCAN": -0.19, "PBEsol": -0.38, "RPBE": -0.14}, "substitution_energy_eV": {"r²SCAN": 2.6, "PBEsol": 2.43, "RPBE": 2.36}, "barrier_of_the_host's_own_atom_eV": {"r²SCAN": 3.1, "PBEsol": 2.87, "RPBE": 2.85}, "vacancy's_formation_energy_with_no_guest_eV": {"PBEsol": 0.67, "RPBE": 0.39}, "log10_of_the_hop's_rate_per_s": {"100 °C": {"r²SCAN": 4.0, "PBEsol": 6.7, "RPBE": 4.4, "spread": 2.7}, "400 °C": {"r²SCAN": 8.2, "PBEsol": 9.7, "RPBE": 8.4, "spread": 1.5}}, "in_r²SCAN": {"with_no_vacancy": {"distance_from_the_site_Å": 0.6, "neighbours": {"Si": {"count": 4, "shortest_Å": 2.36, "mean_Å": 2.45}, "W": {"count": 1, "shortest_Å": 2.83, "mean_Å": 2.83}}, "charge_e": -0.28, "volume_Å³": 16.5, "moment_μB": 0.0}, "at_the_start": {"neighbours": {"Si": {"count": 4, "shortest_Å": 2.33, "mean_Å": 2.46}}, "charge_e": -0.26, "volume_Å³": 17.9, "moment_μB": 0.0, "atoms_near": "Si 2.08 0.42 0.96; Si -1.62 1.06 1.34; Si 0.66 1.47 -1.77; Si 0.79 -2.57 0.58; Si -1.73 -1.77 1.51; Si -2.63 -0.02 -1.28; Si -0.62 -0.28 -2.89; Si -0.78 -2.57 -1.51; Si 2.54 0.12 -2.02; Si 1.39 2.82 1.01"}, "at_the_top": {"neighbours": {"Si": {"count": 6, "shortest_Å": 2.37, "mean_Å": 2.53}}, "charge_e": -0.22, "volume_Å³": 17.4, "moment_μB": 0.0, "atoms_near": "Si 1.93 1.00 0.94; Si -1.35 1.85 0.74; Si -0.96 -1.81 -1.45; Si 0.52 -0.84 2.31; Si 0.46 2.01 -1.60; Si -1.87 -1.23 1.59; Si -0.92 0.32 -2.84; Si 2.37 0.65 -1.86; Si -2.86 0.56 -1.30"}, "moving_most_across_the_top": "Si, 2.4 Å from the guest", "at_the_end": {"neighbours": {"Si": {"count": 4, "shortest_Å": 2.37, "mean_Å": 2.61}, "W": {"count": 1, "shortest_Å": 2.59, "mean_Å": 2.59}}, "charge_e": -0.13, "volume_Å³": 17.1, "moment_μB": 0.0}, "jump_Å": 2.73, "neighbours_left_behind": 3, "other_atoms_that_moved_over_1_Å": ["Si 1.9", "Si 1.6", "Si 1.3", "W 1.1", "Si 1.1", "Si 1.1"], "band": [[0.0, 0.0], [0.1, 0.18], [0.2, 0.44], [0.4, 0.26], [0.6], [0.8, 0.51], [1.8, 0.38], [2.4, 0.51], [2.1, 0.38], [2.4, 0.08], [2.7, -0.03]], "moved_with_spin": false, "rise_in_the_cell's_pressure_from_start_to_top_GPa": -0.46, "estimated_change_at_a_relaxed_volume_eV": {"barrier": 0.02}}}, {"hop": 2, "cell": 1, "between_sites_of": "W", "barrier_eV": {"PBEsol": 0.68}, "end_over_start_eV": {"r²SCAN": -0.04, "PBEsol": -0.21, "RPBE": -0.08}, "substitution_energy_eV": {"r²SCAN": 1.86, "PBEsol": 1.45, "RPBE": 1.58}, "binding_to_the_vacancy_eV": {"r²SCAN": 0.42, "PBEsol": 0.04, "RPBE": 0.19}, "activation_over_the_host's_own_atom_eV": {"r²SCAN": -1.9, "PBEsol": -1.79, "RPBE": -1.73}, "barrier_of_the_host's_own_atom_eV": {"r²SCAN": 2.32, "PBEsol": 2.43, "RPBE": 2.23}, "vacancy's_formation_energy_with_no_guest_eV": {"r²SCAN": 2.34, "PBEsol": 2.19, "RPBE": 1.98}, "log10_of_the_hop's_rate_per_s": {"100 °C": {"r²SCAN": 1.5, "PBEsol": 3.7, "RPBE": 3.6, "spread": 2.2}, "400 °C": {"r²SCAN": 6.8, "PBEsol": 8.0, "RPBE": 8.0, "spread": 1.2}}, "in_r²SCAN": {"with_no_vacancy": {"distance_from_the_site_Å": 0.8, "neighbours": {"Si": {"count": 5, "shortest_Å": 2.5, "mean_Å": 2.64}, "W": {"count": 3, "shortest_Å": 2.5, "mean_Å": 2.7}}, "charge_e": -0.19, "volume_Å³": 15.2, "moment_μB": 0.0}, "at_the_start": {"neighbours": {"Si": {"count": 5, "shortest_Å": 2.48, "mean_Å": 2.62}, "W": {"count": 2, "shortest_Å": 2.5, "mean_Å": 2.56}}, "charge_e": -0.21, "volume_Å³": 15.8, "moment_μB": 0.0, "atoms_near": "Si -1.91 -0.75 -1.39; W 1.82 -1.35 1.07; Si 1.39 1.31 -1.75; W 0.42 1.04 2.36; Si -0.76 -1.54 2.04; Si -1.28 1.89 -1.39; Si 1.48 -1.84 -1.34; Si 0.97 2.59 0.27; Si -1.61 2.37 1.10; Si 3.12 0.83 1.17; Si -0.80 0.05 -3.34; Si -3.18 -1.22 0.62; W -2.57 0.35 2.46"}, "at_the_top": {"neighbours": {"Si": {"count": 3, "shortest_Å": 2.33, "mean_Å": 2.43}, "W": {"count": 2, "shortest_Å": 2.47, "mean_Å": 2.84}}, "charge_e": -0.33, "volume_Å³": 18.4, "moment_μB": 0.0, "atoms_near": "Si -1.59 0.39 -1.66; Si -0.34 -0.72 2.29; W 2.06 -0.61 1.22; Si 1.93 -1.03 -1.29; Si -2.68 -0.36 0.83; Si -0.77 2.74 -1.12; Si 1.76 2.00 -1.49; W 0.89 1.75 2.55; Si 0.46 -1.59 -2.99; W -2.97 1.93 -0.16; Si -1.15 3.09 1.38"}, "moving_most_across_the_top": "the guest", "at_the_end": {"neighbours": {"Si": {"count": 5, "shortest_Å": 2.47, "mean_Å": 2.55}, "W": {"count": 1, "shortest_Å": 2.79, "mean_Å": 2.79}}, "charge_e": -0.17, "volume_Å³": 17.0, "moment_μB": 0.0}, "jump_Å": 2.81, "neighbours_left_behind": 4, "other_atoms_that_moved_over_1_Å": ["Si 1.3", "Si 1.2"], "band": [[0.0, 0.0], [0.0, 0.02], [0.1, 0.21], [0.5, 0.47], [0.9], [1.4, 0.51], [2.2, 0.2], [2.4, 0.08], [2.5, -0.01], [2.6, -0.02], [2.8, -0.22]], "other_bands'_tops_eV": ["0.69"], "moved_with_spin": false, "rise_in_the_cell's_pressure_from_start_to_top_GPa": -0.22, "estimated_change_at_a_relaxed_volume_eV": {"barrier": 0.0}}}, {"hop": 3, "cell": 2, "between_sites_of": "W", "doubts": ["Some of these results are doubtful; see the notes after them."], "barrier_eV": {"r²SCAN": 0.68, "PBEsol": 0.58, "RPBE": 0.51}, "end_over_start_eV": {"r²SCAN": 0.6, "PBEsol": 0.58, "RPBE": 0.46}, "substitution_energy_eV": {"PBEsol": 1.01, "RPBE": 1.12}, "binding_to_the_vacancy_eV": {"r²SCAN": 0.53, "PBEsol": 0.51, "RPBE": 0.51}, "activation_over_the_host's_own_atom_eV": {"r²SCAN": -1.27, "PBEsol": -1.53, "RPBE": -1.47}, "barrier_of_the_host's_own_atom_eV": {"r²SCAN": 1.42, "PBEsol": 1.6, "RPBE": 1.46}, "vacancy's_formation_energy_with_no_guest_eV": {"PBEsol": 1.51, "RPBE": 1.26}, "log10_of_the_hop's_rate_per_s": {"100 °C": {"r²SCAN": 3.7, "PBEsol": 5.0, "RPBE": 6.0, "spread": 2.3}, "400 °C": {"r²SCAN": 8.0, "PBEsol": 8.8, "RPBE": 9.3, "spread": 1.3}}, "in_r²SCAN": {"with_no_vacancy": {"distance_from_the_site_Å": 0.5, "neighbours": {"Si": {"count": 5, "shortest_Å": 2.46, "mean_Å": 2.55}, "W": {"count": 3, "shortest_Å": 2.64, "mean_Å": 2.71}}, "charge_e": -0.2, "volume_Å³": 15.6, "moment_μB": 0.0}, "at_the_start": {"neighbours": {"Si": {"count": 5, "shortest_Å": 2.39, "mean_Å": 2.54}, "W": {"count": 1, "shortest_Å": 2.6, "mean_Å": 2.6}}, "charge_e": -0.28, "volume_Å³": 17.5, "moment_μB": 0.0}, "at_the_top": {"neighbours": {"Si": {"count": 5, "shortest_Å": 2.51, "mean_Å": 2.61}, "W": {"count": 1, "shortest_Å": 3.24, "mean_Å": 3.24}}, "charge_e": -0.01, "volume_Å³": 18.3, "moment_μB": 0.0, "atoms_near": "Si -2.14 -1.16 0.62; Si 2.07 -0.78 -1.32; Si 0.72 -2.50 -0.11; Si 1.64 1.87 0.94; Si -0.24 -1.46 2.25; Si 2.62 -0.36 1.52; Si -0.48 1.53 -2.60; Si -1.66 1.34 2.19; Si -1.60 -2.35 -1.51; W 0.88 0.66 3.05; Si 1.95 1.69 -2.15"}, "moving_most_across_the_top": "Si, 2.6 Å from the guest", "at_the_end": {"neighbours": {"Si": {"count": 5, "shortest_Å": 2.49, "mean_Å": 2.61}, "W": {"count": 1, "shortest_Å": 3.11, "mean_Å": 3.11}}, "charge_e": -0.03, "volume_Å³": 18.4, "moment_μB": 0.0}, "jump_Å": 1.82, "neighbours_left_behind": 4, "other_atoms_that_moved_over_1_Å": ["Si 1.1"], "band": [[0.0, 0.0], [0.1, 0.06], [0.6, 0.5], [1.3, 0.73], [1.4, 0.71], [1.7, 0.6], [1.9, 0.67], [1.9, 0.79], [1.8], [1.8, 0.78], [1.8, 0.72]], "other_bands'_tops_eV": ["0.84"], "moved_with_spin": false, "rise_in_the_cell's_pressure_from_start_to_top_GPa": 0.16, "estimated_change_at_a_relaxed_volume_eV": {"barrier": 0.0}}, "notes_on_the_results": {"doubts": ["The motion across the top is chiefly that of other atoms, so the barrier of the hopping atom's own step may differ.", "At the start, a host atom lies over 1 Å from its place in the hop of the host's own atom.", "At the end, the guest lies over 1 Å from its place in the hop of the host's own atom."]}}, {"hop": 4, "cell": 3, "between_sites_of": "W", "left_the_site": "With no vacancy beside it, the guest slid 1.9 Å off the site.", "no_binding": "The guest's places with and without the vacancy are 2.3 Å apart, so the difference between two sites would count as binding.", "doubts": ["At the start, the guest lies over 1 Å from its place in the hop of the host's own atom."], "barrier_eV": {"r²SCAN": 0.87, "PBEsol": 0.57, "RPBE": 0.64}, "end_over_start_eV": {"r²SCAN": 0.41, "PBEsol": 0.23, "RPBE": 0.34}, "substitution_energy_eV": {"r²SCAN": 2.14, "PBEsol": 1.87, "RPBE": 1.94}, "barrier_of_the_host's_own_atom_eV": {"r²SCAN": 2.56, "PBEsol": 2.48, "RPBE": 2.4}, "vacancy's_formation_energy_with_no_guest_eV": {"r²SCAN": 1.39, "PBEsol": 1.53, "RPBE": 1.28}, "log10_of_the_hop's_rate_per_s": {"100 °C": {"r²SCAN": 1.2, "PBEsol": 5.2, "RPBE": 4.2, "spread": 4.0}, "400 °C": {"r²SCAN": 6.7, "PBEsol": 8.9, "RPBE": 8.3, "spread": 2.2}}, "in_r²SCAN": {"with_no_vacancy": {"distance_from_the_site_Å": 1.9, "neighbours": {"Si": {"count": 4, "shortest_Å": 2.35, "mean_Å": 2.56}, "W": {"count": 3, "shortest_Å": 2.5, "mean_Å": 2.67}}, "charge_e": -0.31, "volume_Å³": 17.1, "moment_μB": 0.0}, "at_the_start": {"neighbours": {"Si": {"count": 4, "shortest_Å": 2.31, "mean_Å": 2.45}, "W": {"count": 2, "shortest_Å": 2.66, "mean_Å": 2.72}}, "charge_e": null, "moment_μB": 0.0, "atoms_near": "Si 0.53 -0.34 2.22; Si -2.07 -0.76 -1.07; Si -1.40 1.66 -1.25; Si 1.48 0.44 -2.03; W 0.85 2.50 -0.32; W 2.77 -0.10 0.10; Si 1.59 -2.33 0.47; Si 1.00 1.88 2.08; Si -2.75 -1.11 1.17; Si 0.80 -1.77 -2.70; Si -0.30 -3.39 -0.82"}, "at_the_top": {"neighbours": {"Si": {"count": 4, "shortest_Å": 2.38, "mean_Å": 2.51}, "W": {"count": 1, "shortest_Å": 2.76, "mean_Å": 2.76}}, "charge_e": -0.01, "volume_Å³": 16.0, "moment_μB": 0.0, "atoms_near": "Si 1.44 -1.51 1.17; Si -0.40 0.83 -2.24; Si 2.15 0.80 1.18; Si -1.83 -1.92 0.24; W 1.88 1.63 -1.20; Si -1.24 -1.48 -1.98; Si -0.38 2.81 -0.58; Si -2.50 0.04 1.46; Si -0.58 0.98 2.79; Si -0.59 -1.55 2.68; Si -2.72 1.92 -0.10; Si 2.31 -0.43 -2.66; W 0.72 3.01 1.73"}, "moving_most_across_the_top": "the guest", "at_the_end": {"neighbours": {"Si": {"count": 6, "shortest_Å": 2.48, "mean_Å": 2.57}, "W": {"count": 2, "shortest_Å": 2.69, "mean_Å": 2.76}}, "charge_e": -0.13, "volume_Å³": 15.3, "moment_μB": 0.0}, "jump_Å": 2.26, "neighbours_left_behind": 3, "other_atoms_that_moved_over_1_Å": [], "band": [[0.0, 0.0], [0.1, 0.53], [0.2, 0.59], [0.2, 0.53], [0.1, 0.63], [0.0, 0.01], [0.6, 0.3], [1.5, 0.89], [2.2, 0.51], [2.2, 0.46], [2.3, 0.42]], "other_bands'_tops_eV": ["0.89"], "moved_with_spin": false, "rise_in_the_cell's_pressure_from_start_to_top_GPa": -0.28, "estimated_change_at_a_relaxed_volume_eV": {"barrier": 0.0}}}], "run_times": ["r²SCAN relaxations and elastic bands in our DFT code, for a hop into a vacancy, 4 runs (107 atoms): 31 to 55 s each on one H200.", "searches for lower electronic states, and single points in r²SCAN, PBEsol and RPBE, in our DFT code, 6 runs (107 to 108 atoms): 21 to 77 s each on one H200.", "a search for paths on the learned potential PET-MAD-S 1.6, 4 runs (107 atoms): 563 to 867 s each on 4 vCPUs (Intel Xeon).", "r²SCAN relaxations and elastic bands in our DFT code, for a hop into a vacancy, 4 runs (107 atoms): 43 to 59 s each on one H100.", "searches for lower electronic states, and single points in r²SCAN, PBEsol and RPBE, in our DFT code, 9 runs (107 to 108 atoms): 25 to 66 s each on one H100.", "r²SCAN relaxations in our DFT code, of a guest on the host's site, 4 runs (108 atoms): 111 to 193 s each on 8 vCPUs (AMD EPYC 9755).", "r²SCAN relaxation of an element's crystal in our DFT code, 2 runs (1 to 2 atoms): 7 to 9 s each on 8 vCPUs (AMD EPYC).", "PBEsol relaxation of an element's crystal in our DFT code, 2 runs (1 to 2 atoms): 6 to 7 s each on 8 vCPUs (AMD EPYC).", "RPBE relaxation of an element's crystal in our DFT code, 2 runs (1 to 2 atoms): 7 to 8 s each on 8 vCPUs (AMD EPYC)."]}